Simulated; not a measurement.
{"formula": "PdCuGa6", "space_group": "C2/m", "property": "orbital make-up of the electronic states", "method": {"name": "r²SCAN, with Löwdin's projections of the states", "program": "our DFT code", "known_error": "In our tests on 61 crystals, our DFT code and VASP agreed within 0.05 eV on a centre and 1 point on a share nine times in ten, but another choice of orbitals often changes a share by 10 to 60% of itself, and typically moves a centre by 0.1 eV, or by 0.3 for an early metal's d and 0.7 for a metal's p."}, "notes": ["Our DFT code projects the states on free atoms' orbitals, made orthogonal by Löwdin's method, and our own script averages over energy, so counts and shares are approximate.", "A shell's centre is the mean energy of the middle 80% of its filled states, over all its element's atoms, and its marks are the means around their 10% and 90% points. Its count includes its share of the bonds, so a formally empty shell has one too.", "Energies are from the Fermi level, and states are counted down to −12 eV, or −17 for Ga 4s and Ga 4p. A shell may have gaps between its marks, so its centre is a mean and needn't be a level. Weight in a distant band can pull a mark far out, and the centre too.", "Densities of states are of both spins, and are converged to about 5%, except beside narrow peaks and in dips. Those at the Fermi level are averaged over about 0.1 eV, so beside a steep edge they take in its tail.", "The rest of the states lies in shells that aren't named, such as most elements' outer s, or in no orbital, as between the atoms. Most metals' empty p shells aren't projected on, so their neighbours' counts and shares take in part of that weight."], "values": {"filled_shells": {"Pd 4d": {"electrons_per_atom": 9.2, "centre_eV": -4.1, "lower_mark_eV": -6.0, "upper_mark_eV": -2.3}, "Cu 3d": {"electrons_per_atom": 9.7, "centre_eV": -3.73, "lower_mark_eV": -5.0, "upper_mark_eV": -2.7}, "Ga 4s": {"electrons_per_atom": 1.1, "centre_eV": -6.35, "lower_mark_eV": -9.9, "upper_mark_eV": -1.8}, "Ga 4p": {"electrons_per_atom": 2.0, "centre_eV": -3.78, "lower_mark_eV": -8.6, "upper_mark_eV": -0.6}}, "states_at_the_fermi_level_per_eV_per_atom": 0.32, "mean_states_per_eV_per_atom_in_ranges_from_the_fermi_level": {"−1.5 to 0 eV": 0.38, "−0.3 to 0 eV": 0.34, "0 to 0.3 eV": 0.3, "0 to 1.5 eV": 0.28}, "shares_at_the_fermi_level_percent": {"Ga 4p": 73, "Ga 4s": 11, "Pd 4d": 7, "Cu 3d": 4, "the rest": 4}, "states_at_the_fermi_level_per_eV_per_atom_of_its_element": {"Pd 4d": 0.17, "Cu 3d": 0.11, "Ga 4s": 0.049, "Ga 4p": 0.32}}, "structure": {"cell": {"a": 4.333, "b": 11.616, "c": 5.353, "beta": 89.69}, "sites": [["Pd", "2a", 0, 0, 0], ["Cu", "2c", 0, 0, 0.5], ["Ga", "4i", 0.4971, 0, 0.7452], ["Ga", "8j", 0.095, 0.1934, 0.252]], "relaxed_in": "r²SCAN", "starting_structure": "a calculated one from the Alexandria database"}, "ground_state": {"method": "r²SCAN", "program": "our DFT code", "energy_above_hull_meV_per_atom": 57, "magnetic_order": "none"}, "notes_on_the_results": {"notes": ["Within 1.5 eV of the Fermi level the density of states, per eV and atom and averaged over about 0.1 eV, is highest (0.42) at −0.70 eV. Within 1.5 eV of the Fermi level it is lowest (0.24) at +1.35 eV."]}, "run_times": {"this_property": ["Our DFT code, r²SCAN single point with density of states (8 atoms, 567 k-points, 3,072-point k-mesh for the density of states): 33 s on 16 vCPUs (AMD EPYC)."]}}